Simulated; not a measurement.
{"formula": "La8CoNi2Ru", "space_group": "P2/m", "property": "Mössbauer parameters", "of": {"nucleus": "99Ru"}, "method": {"name": "r²SCAN", "program": "dft", "known_error": "In our tests its isomer shifts missed 11 measured ones by 0.06 mm/s on average, of a range of 1.9."}, "notes": ["The parameters are for atoms at rest. Velocities are for the γ ray of 89.4 keV. The coupling is eQVzz, for the excited level's tabulated quadrupole moment Q of +231 mb (Stone, IAEA, INDC(NDS)-0833, 2021).", "The isomer shift is against Ru metal, from the density at the nucleus by a straight line that is fitted to the measured shifts of 11 sites. Four of those are complex ions, which we calculated in salts of our own choice. We haven't compared this nucleus's calculated couplings with measured ones.", "The remaining notes are on the crystal's structure and ground state.", "r²SCAN puts the magnetic metals Cr, Fe and Co too low in energy beside many of their compounds, so one that has been made can seem unstable, most of all where that element is among its competing phases."], "structure": {"cell": {"a": 6.439, "b": 8.438, "c": 6.804, "beta": 92.66}, "sites": [["La", "2m", 0.3709, 0, 0.2607], ["La", "2n", 0.3737, 0.5, 0.2603], ["La", "4o", 0.1365, 0.2439, 0.7785], ["Co", "1a", 0, 0, 0], ["Ni", "2l", 0.5, 0.2495, 0.5], ["Ru", "1b", 0, 0.5, 0]], "relaxed_in": "r²SCAN", "starting_structure": "a calculated one from the Alexandria database"}, "values": {"sites": {"Ru": {"isomer_shift_mm_per_s": 0.38, "quadrupole_coupling_mm_per_s": 0.6, "Vzz_1e21_V_per_m2": 7.7, "asymmetry": 0.7, "Vzz_axis": "along b"}}}, "ground_state": {"method": "r²SCAN", "program": "dft", "energy_above_hull_meV_per_atom": 69, "magnetic_order": "none"}, "notes_on_the_results": {"notes": ["By Löwdin's projections, Ru's d orbitals hold 7.53 electrons, and dxy + dx²−y² − (dxz + dyz)/2 − dz² is 0.00, with z along the axis of Vzz. These counts move charge from anions to cations, so they compare only between sites with like neighbours, and to about 0.03 electron. A positive imbalance makes Vzz more positive, but uneven p orbitals, which aren't counted, often outweigh it."]}, "run_times": {"this_property": ["r²SCAN single point with electric field gradients, 2 runs (12 atoms): 26 s (240 k-points) and 51 s (500 k-points) on 16 vCPUs (AMD EPYC).", "r²SCAN single point (12 atoms, 240 k-points): 30 s on 16 vCPUs (AMD EPYC).", "Together these used 29 vCPU-minutes."]}}